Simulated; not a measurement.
{"formula": "Bi2ScAlO6", "space_group": "P2_1/c", "property": "large polarons", "method": {"name": "r²SCAN, by Fröhlich's model and Feynman's solution of it, from the band masses, the Born charges and the vibrations at Γ", "program": "dft", "known_error": "In our tests on six simple semiconductors and halides, the electrons' coupling lay within 20% of the value that follows from measurements in five (listed by Devreese, arXiv:cond-mat/0004497) and was half of it in CuCl (whose measured phonon we took from memory), and holes, edges of d or f bands and compounds of Pb, Bi or Po weren't tested."}, "notes": ["Spin–orbit coupling is left out. Where an edge is made of the levels of Bi, other than s levels, it can change that carrier's mass severalfold, and the other values change with the mass.", "Masses are in electron masses, at the polar phonons' energy from each band edge, and α is the Fröhlich coupling. The model leaves out short-range forces, which can trap a carrier whatever its α.", "Here k is in the reciprocal vectors of the cell that is given.", "The remaining notes are on the crystal's structure and ground state.", "With spin–orbit coupling a gap in r²SCAN is usually too narrow, so it needn't be nearer the real one than the gap without."], "caution": "Some of these results are doubtful; see the notes after them.", "values": {"electron_frohlich_coupling": null, "electron_polaron_binding_meV": null, "electron_polaron_mass_m_e": null, "hole_frohlich_coupling": 2.86, "hole_polaron_binding_meV": 170, "hole_polaron_mass_m_e": 2.4, "mean_longitudinal_polar_phonon_meV": 57}, "structure": {"cell": {"a": 5.446, "b": 5.612, "c": 9.506, "beta": 124.83}, "sites": [["Bi", "4e", 0.2433, 0.0428, 0.7508], ["Sc", "2a", 0, 0, 0], ["Al", "2d", 0.5, 0, 0.5], ["O", "4e", 0.1676, 0.1923, 0.4555], ["O", "4e", 0.2693, 0.7126, 0.456], ["O", "4e", 0.3513, 0.0238, 0.2615]], "relaxed_in": "r²SCAN", "starting_structure": "a calculated one from the Alexandria database"}, "ground_state": {"method": "r²SCAN", "program": "dft", "energy_above_hull_meV_per_atom": 65, "magnetic_order": "none"}, "notes_on_the_results": {"notes": ["ε∞ is 6.14 and ε₀ is too large to be sure of, and 1/ε∞ − 1/ε₀, as a mean over directions, is 0.157. The longitudinal polar modes that screen most lie between 25 and 79 meV. One mean stands for them only roughly.", "Electrons, at Γ: the conductivity mass is 0.61, and α uses ⟨√m⟩² = 0.65. Summed over the polar modes, α is 2.01, and with a mean phonon of 57 meV the length √(ħ/2mω) is 10.1 Å. The polaron is bound by 118 meV, and its mass is 0.94. With the band's anisotropy, the coupling is taken to add to the polaron's mass as α = 2.22 would in a round band. By direction and band, the masses run from about 0.39 to 1.4 or more, so one mass stands for them only roughly. None of these numbers for the electrons counts as a value, since in r²SCAN another valley at the zone-boundary point k = (0.5, 0, 0), or a flat stretch of the band, lies within 0.05 eV of their edge, and the model leaves that out.", "Holes, at a point near k = (0, 0.33, 0): the conductivity mass is 1.3, and α uses ⟨√m⟩² = 1.3. Summed over the polar modes, α is 2.86, and with a mean phonon of 57 meV the length √(ħ/2mω) is 7.1 Å. The polaron is bound by 170 meV, and its mass is 2.4.", "The remaining notes are on the crystal's structure and ground state.", "Without spin–orbit coupling, a wide gap in r²SCAN of an oxide of Bi is typically within about 10% of the measured edge of absorption."]}, "run_times": {"this_property": ["r²SCAN DFPT Γ-point phonons, permittivity and Born charges with their ground state (20 atoms, 36 k-points, further k-points of its own for the field's response): 33 s on 16 vCPUs (AMD EPYC).", "r²SCAN DFPT Γ-point phonons with their ground state (20 atoms, 150 k-points): 90 s on 16 vCPUs (AMD EPYC).", "r²SCAN single point with band energies, 2 runs (20 atoms, 36 k-points): 8 s (bands at 105 k-points) and 9 s (bands at 197 k-points) on 16 vCPUs (AMD EPYC).", "r²SCAN single point with band energies, 4 runs (20 atoms, 36 k-points): from 7 s (bands at 1 k-point) to 12 s (bands at 25 k-points) on 4 vCPUs (AMD EPYC), summing to 39 s.", "Together these used 40 vCPU-minutes."]}}